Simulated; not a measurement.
{"formula": "Zr4Rh7Ge6", "space_group": "Im-3m", "property": "optical response and colour of a metal", "method": {"name": "r²SCAN", "program": "dft", "known_error": "In our tests on 21 metals, its reflectance near 633 nm missed the measured one by 4 percentage points in the median, but by 19 to 28 in copper, TiN and AuAl₂, and in an earlier test by 38 in VN."}, "notes": ["The spectrum is that of independent particles, without local fields or spin–orbit coupling. The free electrons' damping isn't calculated, but taken as 0.1 eV. The transitions between bands are smeared by 0.1 eV, and their lifetimes, which would smooth peaks and dips, are left out.", "A reflectance is a flat surface's at normal incidence, and the colour is that of its mirror reflection in daylight. They and ε are means over polarisations. The film is free-standing and has that mean ε, and the sunlight is AM1.5G. The sphere is far smaller than the wavelength, and a value for a range is a mean over photon energy. The dip is the lowest clear local minimum from 390 to 750 nm, and its place is only rough.", "The lowest plasmon is taken as the first energy at which ε₁ rises through zero with an ε₂ under 2, or under 5 if that zero is sharp. The strongest peak of energy loss can lie far higher. Over 8 eV ε₁ often grazes zero, so the plasmon can be many eV wide, and another zero could have counted. Its energy hasn't been tested against measurement."], "structure": {"cell": {"a": 8.153}, "sites": [["Zr", "8c", 0.25, 0.25, 0.25], ["Rh", "2a", 0, 0, 0], ["Rh", "12d", 0.25, 0, 0.5], ["Ge", "12e", 0.3156, 0, 0]], "relaxed_in": "r²SCAN", "starting_structure": "a calculated one from the Alexandria database"}, "values": {"unscreened_plasma_energy_of_free_electrons_eV": 2.05, "lowest_plasmon_eV": 18.45, "interband_onset_eV": null, "reflectance_percent": {"450 nm": 51, "550 nm": 55, "633 nm": 51, "650 nm": 53}, "permittivity_at_633_nm": {"ε1": 9.7, "ε2": 22}, "dip_in_reflectance": {"wavelength_nm": 390, "reflectance_percent": 45}, "interband_ε2": {"0.5 eV": 4.6, "0.75 eV": 22, "1 eV": 28, "1.25 eV": 21, "1.5 eV": 27, "2 eV": 22, "3 eV": 17, "5 eV": 11}, "colour_CIELAB": {"L*": 79, "a*": -5, "b*": 3, "C*": 6}, "sunlight_absorbed_by_an_opaque_piece_percent": 46, "daylight_through_a_10_nm_film_percent": 16, "absorption_of_a_small_sphere_in_water_um2_per_um3": {"400 to 700 nm": 11, "700 to 1350 nm": 2.6}, "mean_interband_ε2_from_800_to_2500_nm": 21}, "ground_state": {"method": "r²SCAN", "program": "dft", "energy_above_hull_meV_per_atom": 0, "magnetic_order": "none"}, "notes_on_the_results": {"notes": ["The mean ε₁ first rises through zero at 0.34 eV, but with an ε₂ of 15 that is too damped to count as a plasmon. The lowest zero that is sharp, or has little loss, is the plasmon at 18.45 eV.", "Up to 8 eV, the mean ε₂ of the transitions between bands has local peaks of 29 at 0.9 eV, 38 at 1.7 eV, 30 at 2.3 eV and 21 at 3.8 eV. It is already over 1 at 0.3 eV, the lowest energy that is looked at, so no onset is given. A clear window, in which it stays under 1 just above the plasmon, is looked for only where the plasmon lies under 5 eV.", "The absorption of a small sphere of it in water has no strong, clear peak between 0.5 and 5 eV, but rises to 49 μm² per μm³ by 5 eV. The sphere's plasmon needs ε₁ near −3.5 and a small ε₂."]}, "run_times": {"this_property": ["r²SCAN single point with independent-particle optics (17 atoms, 6×6×6 k-mesh, 265 bands, k·p interpolation between the k-points): 99 s on 4 vCPUs (AMD EPYC)."]}}